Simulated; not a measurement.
{"series": "ZrO2 with 2 Y on cation sites and 2 Ta on cation sites, in a cell of 32 formula units, as a (001) film", "what_changes": "the strain", "about": "These values are gathered from the members' own records, and the series may have further members that aren't given here. A pair of members is compared in the methods that have both. The methods disagree on it if two put it in opposite orders, each by more than any stated margin, and it's otherwise too close to tell if one is within that margin. Signs are counted likewise. A percentage is null where the mean size is within the margin. Agreement between methods doesn't show that they're right.", "quantities": [{"quantity": "the monoclinic (P2₁/c) phase's energy over that of the polar phase in the film's named orientation, in meV per formula unit", "methods_and_checks": ["DFT, from structures that the learned potential PET-MAD proposed. Each semilocal functional has its own relaxations, and any other method is a single point on those of r²SCAN+rVV10. A film is a bulk cell, strained from its own composition's stress-free polar phase. This phase takes its lowest orientation on that plane in r²SCAN+rVV10, while the polar one that it's set against isn't turned. The other methods mostly keep that orientation, which needn't be their lowest. The nearest checks against measurements follow, for r²SCAN+rVV10. The tetragonal phase's energy over the monoclinic's at 0 K, against the heats of that change in hot HfO2 and ZrO2: 28% too high on 2 values (mark 30%); the change is 98% off. This missed our marks. Whether the dopants with which one lab found a high remanent polarisation (Y, La, Sr, Ba, Nd, Sm and Er) favour polar over monoclinic HfO2, at 6.25%, more than those with a low one (Al, Ga, In, Mg, Co and Ni): 42 of 42 pairs go the right way. This met our marks. The order within either group wasn't tested. Which way HfO2's phases move with more Y, Sr, Ba, Mg or Ce, against experiment: 5 of 6 go the right way. This met our marks. The wrong one is Mg's."], "members": [{"member": "-2%", "r²SCAN+rVV10": -20.1, "r²SCAN": -35.2, "PBEsol": -36.2, "LDA": -22.3, "HSE06": -42.7}, {"member": "0%", "r²SCAN+rVV10": -24.7, "r²SCAN": -37.7, "PBEsol": -41.8, "LDA": -29.9, "HSE06": -47.4}, {"member": "2%", "r²SCAN+rVV10": -58.4, "r²SCAN": -74.4, "PBEsol": -77.2, "LDA": -65.5, "HSE06": -92.3}], "agreement": {"margin": 2.0, "all methods": {"on_each_member's_sign": {"agree": 3, "disagree": 0}, "on_each_pair's_order": {"agree": 3, "disagree": 0}}, "r²SCAN against r²SCAN+rVV10": {"on_each_member's_sign": {"agree": 3, "disagree": 0}, "on_each_pair's_order": {"agree": 3, "disagree": 0}, "mean_difference": -14.7, "mean_absolute_difference_as_percent_of_the_mean_size": 42.7, "mean_absolute_difference_in_changes_between_members_as_percent_of_their_mean_size": 7.8}, "PBEsol against r²SCAN+rVV10": {"on_each_member's_sign": {"agree": 3, "disagree": 0}, "on_each_pair's_order": {"agree": 3, "disagree": 0}, "mean_difference": -17.3, "mean_absolute_difference_as_percent_of_the_mean_size": 50.4, "mean_absolute_difference_in_changes_between_members_as_percent_of_their_mean_size": 7.0}, "LDA against r²SCAN+rVV10": {"on_each_member's_sign": {"agree": 3, "disagree": 0}, "on_each_pair's_order": {"agree": 3, "disagree": 0}, "mean_difference": -4.83, "mean_absolute_difference_as_percent_of_the_mean_size": 14.1, "mean_absolute_difference_in_changes_between_members_as_percent_of_their_mean_size": 12.8}, "HSE06 against r²SCAN+rVV10": {"on_each_member's_sign": {"agree": 3, "disagree": 0}, "on_each_pair's_order": {"agree": 3, "disagree": 0}, "mean_difference": -26.4, "mean_absolute_difference_as_percent_of_the_mean_size": 76.7, "mean_absolute_difference_in_changes_between_members_as_percent_of_their_mean_size": 29.5}}}, {"quantity": "the tetragonal (P4₂/nmc) phase's energy over that of the polar phase in the film's named orientation, in meV per formula unit", "methods_and_checks": ["DFT, from structures that the learned potential PET-MAD proposed. Each semilocal functional has its own relaxations, and any other method is a single point on those of r²SCAN+rVV10. A film is a bulk cell, strained from its own composition's stress-free polar phase. This phase takes its lowest orientation on that plane in r²SCAN+rVV10, while the polar one that it's set against isn't turned. The other methods mostly keep that orientation, which needn't be their lowest. The nearest checks against measurements follow, for r²SCAN+rVV10. The tetragonal phase's energy over the monoclinic's at 0 K, against the heats of that change in hot HfO2 and ZrO2: 28% too high on 2 values (mark 30%); the change is 98% off. This missed our marks. Whether the dopants with which one lab found a high remanent polarisation (Y, La, Sr, Ba, Nd, Sm and Er) favour polar over monoclinic HfO2, at 6.25%, more than those with a low one (Al, Ga, In, Mg, Co and Ni): 42 of 42 pairs go the right way. This met our marks. The order within either group wasn't tested. Which way HfO2's phases move with more Y, Sr, Ba, Mg or Ce, against experiment: 5 of 6 go the right way. This met our marks. The wrong one is Mg's."], "members": [{"member": "-2%", "r²SCAN+rVV10": 5.0, "r²SCAN": 9.2, "PBEsol": 5.2, "LDA": -13.5, "HSE06": 11.1}, {"member": "0%", "r²SCAN+rVV10": 22.0, "r²SCAN": 22.3, "PBEsol": 24.0, "LDA": 15.3, "HSE06": 25.0}, {"member": "2%", "note": "No value, as the tetragonal phase relaxed to a structure nearer to the monoclinic phase."}], "agreement": {"margin": 2.0, "all methods": {"on_each_member's_sign": {"agree": 1, "disagree": 1}, "on_each_pair's_order": {"agree": 1, "disagree": 0}}, "r²SCAN against r²SCAN+rVV10": {"on_each_member's_sign": {"agree": 2, "disagree": 0}, "on_each_pair's_order": {"agree": 1, "disagree": 0}, "mean_difference": 2.25, "mean_absolute_difference_as_percent_of_the_mean_size": 16.7, "mean_absolute_difference_in_changes_between_members_as_percent_of_their_mean_size": 22.9}, "PBEsol against r²SCAN+rVV10": {"on_each_member's_sign": {"agree": 2, "disagree": 0}, "on_each_pair's_order": {"agree": 1, "disagree": 0}, "mean_difference": 1.1, "mean_absolute_difference_as_percent_of_the_mean_size": 8.1, "mean_absolute_difference_in_changes_between_members_as_percent_of_their_mean_size": 10.6}, "LDA against r²SCAN+rVV10": {"on_each_member's_sign": {"agree": 1, "disagree": 1}, "on_each_pair's_order": {"agree": 1, "disagree": 0}, "mean_difference": -12.6, "mean_absolute_difference_as_percent_of_the_mean_size": 93.3, "mean_absolute_difference_in_changes_between_members_as_percent_of_their_mean_size": 69.4}, "HSE06 against r²SCAN+rVV10": {"on_each_member's_sign": {"agree": 2, "disagree": 0}, "on_each_pair's_order": {"agree": 1, "disagree": 0}, "mean_difference": 4.55, "mean_absolute_difference_as_percent_of_the_mean_size": 33.7, "mean_absolute_difference_in_changes_between_members_as_percent_of_their_mean_size": 18.2}}}, {"quantity": "the best-oriented polar phase's energy over that of the polar phase in the film's named orientation, in meV per formula unit", "methods_and_checks": ["DFT, from structures that the learned potential PET-MAD proposed. Each semilocal functional has its own relaxations, and any other method is a single point on those of r²SCAN+rVV10. A film is a bulk cell, strained from its own composition's stress-free polar phase. This phase takes its lowest orientation on that plane in r²SCAN+rVV10, while the polar one that it's set against isn't turned. The other methods mostly keep that orientation, which needn't be their lowest. The nearest checks against measurements follow, for r²SCAN+rVV10. The tetragonal phase's energy over the monoclinic's at 0 K, against the heats of that change in hot HfO2 and ZrO2: 28% too high on 2 values (mark 30%); the change is 98% off. This missed our marks. Whether the dopants with which one lab found a high remanent polarisation (Y, La, Sr, Ba, Nd, Sm and Er) favour polar over monoclinic HfO2, at 6.25%, more than those with a low one (Al, Ga, In, Mg, Co and Ni): 42 of 42 pairs go the right way. This met our marks. The order within either group wasn't tested. Which way HfO2's phases move with more Y, Sr, Ba, Mg or Ce, against experiment: 5 of 6 go the right way. This met our marks. The wrong one is Mg's."], "members": [{"member": "-2%", "r²SCAN+rVV10": -23.0, "r²SCAN": -21.5, "PBEsol": -21.9, "LDA": -24.0, "HSE06": -20.5}, {"member": "0%", "r²SCAN+rVV10": 0.0, "r²SCAN": 0.0, "PBEsol": 0.0, "LDA": 0.0, "HSE06": 0.0}, {"member": "2%", "r²SCAN+rVV10": -10.9, "r²SCAN": -10.8, "PBEsol": -10.1, "LDA": -9.5, "HSE06": -11.7}], "agreement": {"margin": 2.0, "all methods": {"on_each_member's_sign": {"agree": 2, "disagree": 0, "too_close_to_tell": 1}, "on_each_pair's_order": {"agree": 3, "disagree": 0}}, "r²SCAN against r²SCAN+rVV10": {"on_each_member's_sign": {"agree": 2, "disagree": 0, "too_close_to_tell": 1}, "on_each_pair's_order": {"agree": 3, "disagree": 0}, "mean_difference": 0.533, "mean_absolute_difference_as_percent_of_the_mean_size": 4.7, "mean_absolute_difference_in_changes_between_members_as_percent_of_their_mean_size": 6.5}, "PBEsol against r²SCAN+rVV10": {"on_each_member's_sign": {"agree": 2, "disagree": 0, "too_close_to_tell": 1}, "on_each_pair's_order": {"agree": 3, "disagree": 0}, "mean_difference": 0.633, "mean_absolute_difference_as_percent_of_the_mean_size": 5.6, "mean_absolute_difference_in_changes_between_members_as_percent_of_their_mean_size": 4.8}, "LDA against r²SCAN+rVV10": {"on_each_member's_sign": {"agree": 2, "disagree": 0, "too_close_to_tell": 1}, "on_each_pair's_order": {"agree": 3, "disagree": 0}, "mean_difference": 0.133, "mean_absolute_difference_as_percent_of_the_mean_size": 7.1, "mean_absolute_difference_in_changes_between_members_as_percent_of_their_mean_size": 10.4}, "HSE06 against r²SCAN+rVV10": {"on_each_member's_sign": {"agree": 2, "disagree": 0, "too_close_to_tell": 1}, "on_each_pair's_order": {"agree": 3, "disagree": 0}, "mean_difference": 0.567, "mean_absolute_difference_as_percent_of_the_mean_size": 9.7, "mean_absolute_difference_in_changes_between_members_as_percent_of_their_mean_size": 14.3}}}, {"quantity": "the polar phase's gap, in eV", "methods_and_checks": ["DFT, from structures that the learned potential PET-MAD proposed. Each semilocal functional has its own relaxations, and any other method is a single point on those of r²SCAN+rVV10. A film is a bulk cell, strained from its own composition's stress-free polar phase. The gap counts a defect's level. The nearest checks against measurements follow. The HSE06 gap, against a film of Hf0.5Zr0.5O2: 6% too high on 1 value (mark 10%). This met our marks."], "members": [{"member": "-2%", "r²SCAN+rVV10": 4.16, "r²SCAN": 4.16, "PBEsol": 3.64, "LDA": 3.64, "HSE06": 5.28}, {"member": "0%", "r²SCAN+rVV10": 4.15, "r²SCAN": 4.16, "PBEsol": 3.64, "LDA": 3.65, "HSE06": 5.27}, {"member": "2%", "r²SCAN+rVV10": 4.17, "r²SCAN": 4.21, "PBEsol": 3.66, "LDA": 3.64, "HSE06": 5.29}], "agreement": {"margin": 0.03, "all methods": {"on_each_member's_sign": {"agree": 3, "disagree": 0}, "on_each_pair's_order": {"agree": 0, "disagree": 0, "too_close_to_tell": 3}}, "r²SCAN against r²SCAN+rVV10": {"on_each_member's_sign": {"agree": 3, "disagree": 0}, "on_each_pair's_order": {"agree": 0, "disagree": 0, "too_close_to_tell": 3}, "mean_difference": 0.0167, "mean_absolute_difference_as_percent_of_the_mean_size": 0.4, "mean_absolute_difference_in_changes_between_members_as_percent_of_their_mean_size": null}, "PBEsol against r²SCAN+rVV10": {"on_each_member's_sign": {"agree": 3, "disagree": 0}, "on_each_pair's_order": {"agree": 0, "disagree": 0, "too_close_to_tell": 3}, "mean_difference": -0.513, "mean_absolute_difference_as_percent_of_the_mean_size": 12.3, "mean_absolute_difference_in_changes_between_members_as_percent_of_their_mean_size": null}, "LDA against r²SCAN+rVV10": {"on_each_member's_sign": {"agree": 3, "disagree": 0}, "on_each_pair's_order": {"agree": 0, "disagree": 0, "too_close_to_tell": 3}, "mean_difference": -0.517, "mean_absolute_difference_as_percent_of_the_mean_size": 12.4, "mean_absolute_difference_in_changes_between_members_as_percent_of_their_mean_size": null}, "HSE06 against r²SCAN+rVV10": {"on_each_member's_sign": {"agree": 3, "disagree": 0}, "on_each_pair's_order": {"agree": 0, "disagree": 0, "too_close_to_tell": 3}, "mean_difference": 1.12, "mean_absolute_difference_as_percent_of_the_mean_size": 26.9, "mean_absolute_difference_in_changes_between_members_as_percent_of_their_mean_size": null}}}, {"quantity": "the barrier to uniform reversal by the tetragonal structure, in meV per formula unit", "methods_and_checks": ["DFT, from structures that the learned potential PET-MAD proposed. Each semilocal functional has its own relaxations, and any other method is a single point on those of r²SCAN+rVV10. A film is a bulk cell, strained from its own composition's stress-free polar phase. A barrier is its top over the starting state, so it leaves out the larger climb from any lower structure on the way. Barriers have no measured values. The nearest checks against measurements follow, for r²SCAN+rVV10. The steepest slope of a uniform reversal's energy against its polarisation, on the route where it's least, against the coercive fields along c of (111) HfO2 films with Ce, Y or Zr: 7.7 times as large on 5 values (mark 50%). This missed our marks. Films switch by nuclei and moving walls."], "members": [{"member": "-2%", "r²SCAN+rVV10": 41.8, "r²SCAN": 41.4, "PBEsol": 36.3, "LDA": 31.4, "HSE06": 38.6}, {"member": "0%", "note": "Its own record lists a doubt. The free path reaches the same state as the route by the tetragonal structure over a lower top whose rows are also in step, so that band's barrier may be only an upper bound. The rest of the free path needn't be uniform, though.", "r²SCAN": 34.9, "PBEsol": 36.4, "LDA": 34.4, "HSE06": 35.1}, {"member": "2%", "note": "Its own record lists a doubt. A force of 0.08 eV/Å is left in the top of the route by the tetragonal structure. In r²SCAN+rVV10 the band by the tetragonal structure passes through a structure 47 meV per formula unit below both polar states. The barrier that is given counts from the start, and the climb out of that structure is larger. In r²SCAN the band by the tetragonal structure falls into another phase, and has its top between two forms of that, so its top (13.1 meV per formula unit) isn't counted as this route's barrier. In PBEsol the band by the tetragonal structure settled on another way than in r²SCAN+rVV10, so its top (30.1 meV per formula unit) isn't counted as this route's barrier. In LDA the band by the tetragonal structure falls into another phase, and has its top between two forms of that, so its top (28.9 meV per formula unit) isn't counted as this route's barrier. In r²SCAN+rVV10 the band by the tetragonal structure turns sharply at its highest image, which thus wasn't climbing when the band ended. So that barrier is only that image's height, and may be no saddle's.", "r²SCAN+rVV10": 27.2, "HSE06": 26.7}]}, {"quantity": "the barrier to uniform reversal across the cation planes, in meV per formula unit", "methods_and_checks": ["DFT, from structures that the learned potential PET-MAD proposed. Each semilocal functional has its own relaxations, and any other method is a single point on those of r²SCAN+rVV10. A film is a bulk cell, strained from its own composition's stress-free polar phase. A barrier is its top over the starting state, so it leaves out the larger climb from any lower structure on the way. Barriers have no measured values. The nearest checks against measurements follow, for r²SCAN+rVV10. The steepest slope of a uniform reversal's energy against its polarisation, on the route where it's least, against the coercive fields along c of (111) HfO2 films with Ce, Y or Zr: 7.7 times as large on 5 values (mark 50%). This missed our marks. Films switch by nuclei and moving walls."], "members": [{"member": "-2%", "r²SCAN+rVV10": 116.1, "r²SCAN": 124.8, "PBEsol": 119.9, "LDA": 121.3, "HSE06": 144.0}, {"member": "0%", "r²SCAN+rVV10": 129.4, "r²SCAN": 142.3, "PBEsol": 134.4, "LDA": 131.0, "HSE06": 163.4}, {"member": "2%", "r²SCAN+rVV10": 137.3, "r²SCAN": 157.0, "PBEsol": 140.6, "LDA": 127.4, "HSE06": 180.0}], "agreement": {"margin": 2.0, "all methods": {"on_each_member's_sign": {"agree": 3, "disagree": 0}, "on_each_pair's_order": {"agree": 2, "disagree": 1}}, "r²SCAN against r²SCAN+rVV10": {"on_each_member's_sign": {"agree": 3, "disagree": 0}, "on_each_pair's_order": {"agree": 3, "disagree": 0}, "mean_difference": 13.8, "mean_absolute_difference_as_percent_of_the_mean_size": 10.8, "mean_absolute_difference_in_changes_between_members_as_percent_of_their_mean_size": 51.9}, "PBEsol against r²SCAN+rVV10": {"on_each_member's_sign": {"agree": 3, "disagree": 0}, "on_each_pair's_order": {"agree": 3, "disagree": 0}, "mean_difference": 4.03, "mean_absolute_difference_as_percent_of_the_mean_size": 3.2, "mean_absolute_difference_in_changes_between_members_as_percent_of_their_mean_size": 8.0}, "LDA against r²SCAN+rVV10": {"on_each_member's_sign": {"agree": 3, "disagree": 0}, "on_each_pair's_order": {"agree": 2, "disagree": 1}, "mean_difference": -1.03, "mean_absolute_difference_as_percent_of_the_mean_size": 4.4, "mean_absolute_difference_in_changes_between_members_as_percent_of_their_mean_size": 71.2}, "HSE06 against r²SCAN+rVV10": {"on_each_member's_sign": {"agree": 3, "disagree": 0}, "on_each_pair's_order": {"agree": 3, "disagree": 0}, "mean_difference": 34.9, "mean_absolute_difference_as_percent_of_the_mean_size": 27.3, "mean_absolute_difference_in_changes_between_members_as_percent_of_their_mean_size": 69.8}}}, {"quantity": "the barrier on the lowest free path found, in meV per formula unit", "methods_and_checks": ["DFT, from structures that the learned potential PET-MAD proposed. Each semilocal functional has its own relaxations, and any other method is a single point on those of r²SCAN+rVV10. A film is a bulk cell, strained from its own composition's stress-free polar phase. A barrier is its top over the starting state, so it leaves out the larger climb from any lower structure on the way. On a free path the rows of atoms needn't reverse in step, so its barrier depends on the cell's size. The main method is r²SCAN+rVV10. The other methods have only the saddle that is highest in the main one. Barriers have no measured values. The nearest checks against measurements follow, for r²SCAN+rVV10. The steepest slope of a uniform reversal's energy against its polarisation, on the route where it's least, against the coercive fields along c of (111) HfO2 films with Ce, Y or Zr: 7.7 times as large on 5 values (mark 50%). This missed our marks. Films switch by nuclei and moving walls."], "members": [{"member": "-2%", "r²SCAN+rVV10": 30.1, "r²SCAN": 31.1, "PBEsol": 29.8, "LDA": 31.6, "HSE06": 35.1}, {"member": "0%", "note": "Its rows are in step at its top.", "r²SCAN+rVV10": 32.3, "r²SCAN": 31.1, "PBEsol": 32.5, "LDA": 29.5, "HSE06": 31.3}, {"member": "2%", "note": "Its rows are in step at its top. Its own record lists a doubt. In PET-MAD the free path passes through a structure 56 meV per formula unit below both polar states. The barrier that is given counts from the start, and the climb out of that structure is larger. The structure found as the free path's top lies no higher than an end of its path in HSE06 (-1.8 meV per formula unit), so it's no top there, and isn't given as a barrier.", "r²SCAN+rVV10": 12.1, "r²SCAN": 3.6, "PBEsol": 10.8, "LDA": 21.8}], "agreement": {"margin": 2.0, "all methods": {"on_each_member's_sign": {"agree": 3, "disagree": 0}, "on_each_pair's_order": {"agree": 2, "disagree": 1}}, "r²SCAN against r²SCAN+rVV10": {"on_each_member's_sign": {"agree": 3, "disagree": 0}, "on_each_pair's_order": {"agree": 2, "disagree": 0, "too_close_to_tell": 1}, "mean_difference": -2.9, "mean_absolute_difference_as_percent_of_the_mean_size": 14.4, "mean_absolute_difference_in_changes_between_members_as_percent_of_their_mean_size": 47.0}, "PBEsol against r²SCAN+rVV10": {"on_each_member's_sign": {"agree": 3, "disagree": 0}, "on_each_pair's_order": {"agree": 3, "disagree": 0}, "mean_difference": -0.467, "mean_absolute_difference_as_percent_of_the_mean_size": 2.4, "mean_absolute_difference_in_changes_between_members_as_percent_of_their_mean_size": 7.4}, "LDA against r²SCAN+rVV10": {"on_each_member's_sign": {"agree": 3, "disagree": 0}, "on_each_pair's_order": {"agree": 2, "disagree": 1}, "mean_difference": 2.8, "mean_absolute_difference_as_percent_of_the_mean_size": 18.8, "mean_absolute_difference_in_changes_between_members_as_percent_of_their_mean_size": 61.9}, "HSE06 against r²SCAN+rVV10": {"on_each_member's_sign": {"agree": 2, "disagree": 0}, "on_each_pair's_order": {"agree": 0, "disagree": 1}, "mean_difference": 2.0, "mean_absolute_difference_as_percent_of_the_mean_size": 9.6, "mean_absolute_difference_in_changes_between_members_as_percent_of_their_mean_size": 272.7}}}, {"quantity": "the polarisation that reverses by the tetragonal structure, in μC/cm²", "methods_and_checks": ["DFT, from structures that the learned potential PET-MAD proposed. Each semilocal functional has its own relaxations, and any other method is a single point on those of r²SCAN+rVV10. A film is a bulk cell, strained from its own composition's stress-free polar phase. The nearest checks against measurements follow, for r²SCAN+rVV10. The polarisation by the tetragonal route, against spontaneous ones inferred from Y-doped HfO2 films: 12% off on 3 values (mark 20%). This met our marks. That polarisation, against √3 times the remanent one of (111) HfO2 films with Ce, Y or Zr: 2.1 times as large on 5 values (mark 20%); the changes are 46% off; 2 of 2 go the right way. This missed our marks. A remanent value counts only the part of a film that is polar and switches."], "members": [{"member": "-2%", "r²SCAN+rVV10": 59.6, "r²SCAN": 57.9, "PBEsol": 59.9, "LDA": 60.8}, {"member": "0%", "r²SCAN+rVV10": 52.8, "r²SCAN": 50.7, "PBEsol": 53.6, "LDA": 55.7}, {"member": "2%", "r²SCAN+rVV10": 44.3, "r²SCAN": 40.4, "PBEsol": 45.4, "LDA": 49.5}], "agreement": {"margin": 0.3, "all methods": {"on_each_member's_sign": {"agree": 3, "disagree": 0}, "on_each_pair's_order": {"agree": 3, "disagree": 0}}, "r²SCAN against r²SCAN+rVV10": {"on_each_member's_sign": {"agree": 3, "disagree": 0}, "on_each_pair's_order": {"agree": 3, "disagree": 0}, "mean_difference": -2.57, "mean_absolute_difference_as_percent_of_the_mean_size": 4.9, "mean_absolute_difference_in_changes_between_members_as_percent_of_their_mean_size": 14.4}, "PBEsol against r²SCAN+rVV10": {"on_each_member's_sign": {"agree": 3, "disagree": 0}, "on_each_pair's_order": {"agree": 3, "disagree": 0}, "mean_difference": 0.733, "mean_absolute_difference_as_percent_of_the_mean_size": 1.4, "mean_absolute_difference_in_changes_between_members_as_percent_of_their_mean_size": 5.2}, "LDA against r²SCAN+rVV10": {"on_each_member's_sign": {"agree": 3, "disagree": 0}, "on_each_pair's_order": {"agree": 3, "disagree": 0}, "mean_difference": 3.1, "mean_absolute_difference_as_percent_of_the_mean_size": 5.9, "mean_absolute_difference_in_changes_between_members_as_percent_of_their_mean_size": 26.1}}}, {"quantity": "the polarisation that reverses across the cation planes, in μC/cm²", "methods_and_checks": ["DFT, from structures that the learned potential PET-MAD proposed. Each semilocal functional has its own relaxations, and any other method is a single point on those of r²SCAN+rVV10. A film is a bulk cell, strained from its own composition's stress-free polar phase. The nearest checks against measurements follow, for r²SCAN+rVV10. The polarisation by the tetragonal route, against spontaneous ones inferred from Y-doped HfO2 films: 12% off on 3 values (mark 20%). This met our marks. That polarisation, against √3 times the remanent one of (111) HfO2 films with Ce, Y or Zr: 2.1 times as large on 5 values (mark 20%); the changes are 46% off; 2 of 2 go the right way. This missed our marks. A remanent value counts only the part of a film that is polar and switches."], "members": [{"member": "-2%", "r²SCAN+rVV10": 65.0, "r²SCAN": 66.0, "PBEsol": 65.3, "LDA": 66.3}, {"member": "0%", "r²SCAN+rVV10": 66.9, "r²SCAN": 68.4, "PBEsol": 66.7, "LDA": 66.5}, {"member": "2%", "r²SCAN+rVV10": 70.8, "r²SCAN": 73.7, "PBEsol": 70.2, "LDA": 67.9}], "agreement": {"margin": 0.3, "all methods": {"on_each_member's_sign": {"agree": 3, "disagree": 0}, "on_each_pair's_order": {"agree": 2, "disagree": 0, "too_close_to_tell": 1}}, "r²SCAN against r²SCAN+rVV10": {"on_each_member's_sign": {"agree": 3, "disagree": 0}, "on_each_pair's_order": {"agree": 3, "disagree": 0}, "mean_difference": 1.8, "mean_absolute_difference_as_percent_of_the_mean_size": 2.7, "mean_absolute_difference_in_changes_between_members_as_percent_of_their_mean_size": 32.8}, "PBEsol against r²SCAN+rVV10": {"on_each_member's_sign": {"agree": 3, "disagree": 0}, "on_each_pair's_order": {"agree": 3, "disagree": 0}, "mean_difference": -0.167, "mean_absolute_difference_as_percent_of_the_mean_size": 0.5, "mean_absolute_difference_in_changes_between_members_as_percent_of_their_mean_size": 15.5}, "LDA against r²SCAN+rVV10": {"on_each_member's_sign": {"agree": 3, "disagree": 0}, "on_each_pair's_order": {"agree": 2, "disagree": 0, "too_close_to_tell": 1}, "mean_difference": -0.667, "mean_absolute_difference_as_percent_of_the_mean_size": 2.3, "mean_absolute_difference_in_changes_between_members_as_percent_of_their_mean_size": 72.4}}}]}